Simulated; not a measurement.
{"formula": "MgIn2F8", "space_group": "C2/m", "property": "large polarons", "method": {"name": "r²SCAN, by Fröhlich's model and Feynman's solution of it, from the band masses, the Born charges and the vibrations at Γ", "program": "dft", "known_error": "In our tests on six simple semiconductors and halides, the electrons' coupling lay within 20% of the value that follows from measurements in five (listed by Devreese, arXiv:cond-mat/0004497) and was half of it in CuCl (whose measured phonon we took from memory), and holes, edges of d or f bands and compounds of Pb, Bi or Po weren't tested."}, "notes": ["Spin–orbit coupling is left out. Where an edge is made of the levels of In, other than s levels, it can change that carrier's mass severalfold, and the other values change with the mass.", "Masses are in electron masses, at the polar phonons' energy from each band edge, and α is the Fröhlich coupling. The model leaves out short-range forces, which can trap a carrier whatever its α.", "Here k is in the reciprocal vectors of the cell that is given.", "The remaining notes are on the crystal's structure and ground state.", "The gap of a halide in r²SCAN is typically 25 to 35% too narrow, by our tests."], "structure": {"cell": {"a": 8.786, "b": 6.647, "c": 4.844, "beta": 106.1}, "sites": [["Mg", "2a", 0, 0, 0], ["In", "4i", 0.3212, 0, 0.5779], ["F", "4i", 0.1472, 0, 0.7768], ["F", "4i", 0.4294, 0, 0.2357], ["F", "8j", 0.1439, 0.1943, 0.2746]], "relaxed_in": "r²SCAN", "starting_structure": "a calculated one from the Alexandria database"}, "values": {"electron_frohlich_coupling": 3.42, "electron_polaron_binding_meV": 184, "electron_polaron_mass_m_e": 1.1, "hole_frohlich_coupling": null, "hole_polaron_binding_meV": null, "hole_polaron_mass_m_e": null, "mean_longitudinal_polar_phonon_meV": 51}, "ground_state": {"method": "r²SCAN", "program": "dft", "energy_above_hull_meV_per_atom": 22, "magnetic_order": "none"}, "notes_on_the_results": {"notes": ["ε∞ is 2.29 and ε₀ is 6.81, and 1/ε∞ − 1/ε₀, as a mean over directions, is 0.288. The longitudinal polar modes that screen most lie between 26 and 82 meV. One mean stands for them only roughly.", "Electrons, at Γ: the conductivity mass is 0.51, and α uses ⟨√m⟩² = 0.51. Summed over the polar modes, α is 3.42, and with a mean phonon of 51 meV the length √(ħ/2mω) is 12.1 Å. The polaron is bound by 184 meV, and its mass is 1.1.", "Holes, at the zone-boundary point k = (0, 0, 0.5): the conductivity mass is 3.6, and α uses ⟨√m⟩² = 3.8. Summed over the polar modes, α is 9.32, and with a mean phonon of 51 meV the length √(ħ/2mω) is 4.4 Å. The polaron is bound by 621 meV, and its mass is 370. The polaron's binding and mass are unsure, since so strongly coupled a carrier may well trap itself and hop, which a large polaron's model doesn't describe. None of these numbers for the holes counts as a value, since in r²SCAN another valley at the zone-boundary point k = (1, 0, 0), or a flat stretch of the band, lies within 0.05 eV of their edge, and the model leaves that out."]}, "run_times": {"this_property": ["r²SCAN DFPT Γ-point phonons, permittivity and Born charges with their ground state (11 atoms, 64 k-points, further k-points of its own for the field's response): 23 s on 16 vCPUs (Intel Xeon).", "r²SCAN single point with band energies, 5 runs (11 atoms, 64 k-points): from 6 s (bands at 5 k-points) to 14 s (bands at 105 k-points) on 4 vCPUs (Intel Xeon), summing to 46 s.", "Together these used 9.2 vCPU-minutes."]}}